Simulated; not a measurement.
{"formula": "CrNiPt14", "space_group": "P4/mmm", "property": "relaxed structure and formation energy", "method": {"name": "r²SCAN", "program": "dft", "known_error": "On magnetic metals in our tests, it missed measured formation enthalpies by 0.08 eV per atom and volumes by 2% on average. Its competing phases and elements may have used any of our builds. Put on one zero, their energies agreed within 0.13 meV per atom in nine of ten, but about one magnetic run in fifty ended in another state."}, "notes": ["A learned potential took the relaxation's first steps, and DFT finished it. No distortion of lower symmetry was looked for, except any that an order of spins or orbitals brings, so the crystal may be unstable against one.", "The values with spin–orbit coupling rest on a further run, with no atom moved and the spins started along c. All the others leave it out.", "The hull is built from a list of measured and predicted phases of these elements, in the same method. Most of those were relaxed by a learned potential and then loosely by DFT, which in a few left the potential's cell as it was.", "In our tests the cohesive energies of 22 transition metals missed by 0.4 eV per atom on average, and a compound carries its elements' errors in proportion.", "The states at the Fermi level are averaged over about 0.1 eV.", "A label such as Pt1 counts that element's sites, in the structure's order.", "The formation energy is relative to antiferromagnetic bcc Cr, ferromagnetic fcc Ni and fcc Pt.", "Our list of phases has no other structure of this formula, so none was compared.", "r²SCAN puts the magnetic metals Cr, Fe and Co too low in energy beside many of their compounds, so one that has been made can seem unstable, most of all where that element is among its competing phases. In our tests, the formation energies of CoSb, Co₂P, Zr₂Co, HfCo₂, FeGe, FeSi and Cr₃Si lay about 0.1 to 0.2 eV per atom above measured ones, but those of Pt's alloys with Cr or Fe (CrPt₃, FePt, FePt₃ and Fe₃Pt) lay about as far below.", "r²SCAN can give a metal moments that are too large, or that the real one lacks, and can choose the wrong order."], "values": {"formation_energy_eV_per_atom": -0.112, "energy_above_hull_meV_per_atom": 10, "cohesive_energy_eV_per_atom": 5.59, "band_gap_eV": 0.0, "states_at_fermi_level_per_eV_per_atom": 1.35, "unenhanced_sommerfeld_coefficient_mJ_per_K2_per_mol_of_atoms": 3.17, "density_g_per_cm3": 19.76, "volume_Å3_per_atom": 14.93, "magnetic_order": "antiferromagnetic", "kind_of_order_is_decided_in_this_method": true, "net_moment_μB_per_formula_unit": 0.0, "formation_energy_with_spin_orbit_eV_per_atom": -0.103, "band_gap_with_spin_orbit_eV": 0.0, "states_at_fermi_level_with_spin_orbit_per_eV_per_atom": 1.3, "dimensions_of_bonding": 3, "is_polar": false, "nearest_neighbours_Å": {"Cr–Pt": 2.72, "Ni–Pt": 2.72, "Pt–Pt": 2.72}, "neighbours": {"Cr": "12 Pt (8 at 2.72 and 4 at 2.76 Å) [cuboctahedron]", "Ni": "12 Pt (8 at 2.72 and 4 at 2.76 Å) [cuboctahedron]", "Pt1, Pt2 and Pt3": "12 Pt at 2.76 to 2.82 Å [cuboctahedron]", "Pt4": "8 Pt at 2.72 Å, 2 Cr at 2.76 Å and 2 Ni at 2.76 Å [cuboctahedron]", "Pt5": "1 Ni at 2.72 Å, 10 Pt at 2.72 to 2.82 Å and 1 Cr at 2.72 Å [cuboctahedron]"}, "shortest_distances_of_other_pairs_Å": {"Cr–Ni": 3.9}, "lowest_mixture_of_other_formulas": [{"formula": "CrPt8", "space_group": "I4/mmm", "share_of_atoms": 0.562, "formation_energy_eV_per_atom": -0.17, "structure_is_by_analogy": true}, {"formula": "NiPt5", "space_group": "Cmmm", "share_of_atoms": 0.375, "formation_energy_eV_per_atom": -0.07, "structure_is_from": "Alexandria"}, {"formula": "Pt", "share_of_atoms": 0.062}], "energy_above_that_mixture_meV_per_atom": 10}, "structure": {"cell": {"a": 5.517, "c": 7.846}, "sites": [["Cr", "1a", 0, 0, 0], ["Ni", "1c", 0.5, 0.5, 0], ["Pt", "1b", 0, 0, 0.5], ["Pt", "1d", 0.5, 0.5, 0.5], ["Pt", "2e", 0, 0.5, 0.5], ["Pt", "2f", 0, 0.5, 0], ["Pt", "8r", 0.2503, 0.2503, 0.2414]], "relaxed_in": "r²SCAN", "before_relaxation": {"source": "a calculated one from the Alexandria database", "space_group": "P4/mmm", "cell": {"a": 5.6, "c": 7.793}, "sites": [["Cr", "1a", 0, 0, 0], ["Ni", "1c", 0.5, 0.5, 0], ["Pt", "1b", 0, 0, 0.5], ["Pt", "1d", 0.5, 0.5, 0.5], ["Pt", "2e", 0, 0.5, 0.5], ["Pt", "2f", 0, 0.5, 0], ["Pt", "8r", 0.2495, 0.2495, 0.2413]]}}, "run_times": {"relaxation_and_ground_state": ["The learned potential PET-OMat, first guess at the structure, which DFT may not use (16 atoms): 10 s on 4 vCPUs (AMD EPYC).", "r²SCAN single point, 5 runs (16 atoms): from 19 s (150 k-points, light settings) to 49 s (192 k-points, spin-polarised, light settings) on 4 vCPUs (Intel Xeon), summing to 3.1 min.", "r²SCAN single point, 7 runs (spin-polarised): from 20 s (16 atoms, 256 k-points, light settings) to 2.0 min (32 atoms, 432 k-points) on 16 vCPUs (Intel Xeon), summing to 7.2 min.", "r²SCAN relaxation, 2 runs (16 atoms, spin-polarised): 29 s (150 k-points, 5 steps) and 1.7 min (864 k-points, 4 steps) on 16 vCPUs (Intel Xeon).", "r²SCAN single point (16 atoms, 150 k-points, spin-polarised, light settings): 90 s on 4 vCPUs (Intel Xeon).", "r²SCAN single point, 2 runs (32 atoms, spin-polarised, light settings): 57 s (100 k-points) and 2.8 min (128 k-points) on 16 vCPUs (Intel Xeon).", "r²SCAN single point with band energies (32 atoms, 432 k-points, bands at 69 k-points, spin-polarised): 79 s on 16 vCPUs (AMD EPYC).", "r²SCAN single point with density of states (32 atoms, 36 k-points, 288-point k-mesh for the density of states, spin-polarised): 70 s on 16 vCPUs (Intel Xeon).", "r²SCAN+SOC single point with density of states (32 atoms, 36 k-points, 288-point k-mesh for the density of states): 1.7 min on 16 vCPUs (AMD EPYC).", "Together these used 4.9 vCPU-hours."]}}